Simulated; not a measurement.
{"formula": "Ca3GeN3", "space_group": "R-3", "property": "Seebeck coefficient against doping and temperature", "of": {"carriers": "electrons"}, "method": {"name": "Boltzmann equation at a constant relaxation time, on HSE06's bands with spin–orbit coupling, as our own script fitted them to its levels and r²SCAN's", "program": "The DFT code and BoltzTraP2 26.3.1", "known_error": "In our tests on 16 doped crystals with gaps under 1 eV in r²SCAN, it missed 66 measured coefficients by 20 μV/K in the median, and nine in ten by under 70."}, "notes": ["BoltzTraP2 interpolated the bands from 232 k-points that symmetry leaves distinct, and misses further points near the edges by about 1 meV.", "Each mass is that of one parabolic band with as many electrons and the same conductivity or Seebeck coefficient.", "The values without an axis are for grains of all orientations side by side.", "While one sign of carrier conducts, the coefficient depends on how the relaxation time changes with energy, and not on its length. The second set of values has scattering in proportion to the density of states, which in doped crystals missed measurements by more, nearly always falling short, and sometimes had the wrong sign.", "The highest power factor is sought among the dopings of 10¹⁷ to 10²¹ per cm³ that give the coefficient the carriers' own sign, and leave the Fermi level within 0.5 eV of the gap.", "Doping only moves the Fermi level in the static crystal's bands, which is crude at 10²¹ per cm³. Phonon drag and polarons are left out, and whether the crystal can be so doped or so heated isn't calculated."], "values": {"net_doping_per_cm3": [1e+18, 1e+19, 1e+20, 1e+21], "seebeck_coefficient_microvolt_per_K": {"300 K": [-467, -272, -104, -22], "600 K": [-555, -358, -171, -42], "900 K": [-599, -407, -215, -61]}, "seebeck_coefficient_with_scattering_by_density_of_states_microvolt_per_K": {"300 K": [-420, -228, -74, -2], "600 K": [-508, -312, -130, -4], "900 K": [-554, -358, -168, -11]}, "seebeck_coefficient_by_axis_microvolt_per_K": {"a": {"300 K": [-465, -270, -101, -19], "600 K": [-551, -354, -167, -38], "900 K": [-596, -402, -210, -53]}, "c": {"300 K": [-476, -281, -112, -27], "600 K": [-568, -371, -184, -53], "900 K": [-608, -424, -232, -77]}}, "conductivity_over_relaxation_time_1e18_per_ohm_m_s": {"300 K": [0.035, 0.35, 3.5, 27], "600 K": [0.034, 0.34, 3.4, 26], "900 K": [0.033, 0.33, 3.2, 24]}, "conductivity_over_relaxation_time_by_axis_1e18_per_ohm_m_s": {"a": {"300 K": [0.042, 0.42, 4.0, 28], "600 K": [0.039, 0.39, 3.8, 27], "900 K": [0.037, 0.37, 3.5, 25]}, "c": {"300 K": [0.023, 0.23, 2.4, 25], "600 K": [0.024, 0.24, 2.5, 24], "900 K": [0.025, 0.25, 2.5, 23]}}, "undoped_seebeck_coefficient_microvolt_per_K": {"900 K": -247}, "undoped_seebeck_coefficient_with_scattering_by_density_of_states_microvolt_per_K": {"900 K": -654}, "undoped_seebeck_coefficient_by_axis_microvolt_per_K": {"a": {"900 K": -487}, "c": {"900 K": 148}}, "undoped_conductivity_over_relaxation_time_1e18_per_ohm_m_s": {"900 K": 0.0039}, "undoped_conductivity_over_relaxation_time_by_axis_1e18_per_ohm_m_s": {"a": {"900 K": 0.0036}, "c": {"900 K": 0.0044}}, "undoped_carriers_of_each_sign_per_cm3": {"900 K": 8e+16}, "fermi_level_above_the_conduction_band_bottom_eV": {"300 K": [-0.08, -0.01, 0.09, 0.41], "600 K": [-0.21, -0.08, 0.07, 0.4], "900 K": [-0.36, -0.18, 0.03, 0.38]}, "conductivity_mass_in_electron_masses": {"300 K": [0.8, 0.8, 0.81, 1.0], "600 K": [0.82, 0.82, 0.84, 1.1], "900 K": [0.86, 0.86, 0.88, 1.2]}, "seebeck_mass_in_electron_masses": {"300 K": [0.82, 0.82, 0.81, 0.72], "600 K": [0.81, 0.8, 0.8, 0.71], "900 K": [0.79, 0.79, 0.79, 0.69]}, "highest_power_factor_over_relaxation_time_1e10_W_per_m_K2_s": {"300 K": 3.9, "600 K": 10, "900 K": 16}, "doping_at_that_power_factor_per_cm3": {"300 K": 6e+19, "600 K": 1e+20, "900 K": 2e+20}, "seebeck_coefficient_at_that_power_factor_microvolt_per_K": {"300 K": -135, "600 K": -144, "900 K": -154}, "gap_of_these_bands_eV": 1.26}, "structure": {"cell": {"a": 9.176, "c": 9.289}, "sites": [["Ca", "18f", 0.047, 0.2783, 0.1755], ["Ge", "6c", 0, 0, 0.3695], ["N", "18f", 0.0426, 0.2143, 0.6951]], "relaxed_in": "r²SCAN", "starting_structure": "a calculated one from the Open Quantum Materials Database"}, "ground_state": {"method": "r²SCAN", "program": "dft", "energy_above_hull_meV_per_atom": 0, "magnetic_order": "none"}, "notes_on_the_results": {"notes": ["The bands are r²SCAN's, corrected by a fit to HSE06's own levels at 36 k-points. Near the edges the fit misses a point that is left out of it by about 1 meV, on average.", "The bands have a gap of 1.26 eV, against a gap of 0.79 eV in r²SCAN with spin–orbit coupling.", "Within 0.3 eV of their bottom, the conduction bands have minima at Γ (one valley).", "The undoped values hang on the gap, and the coefficient above all on the assumption that electrons and holes have the same relaxation time. At 900 K they hold only for a perfect crystal, since a real one's defects can outnumber so few carriers. At 300 and 600 K the gap is too wide for the sums to give them.", "The remaining notes are on the crystal's structure and ground state.", "At its size, the gap in r²SCAN is typically 20 to 40% too narrow, by our tests, and can be under half the real one."]}, "run_times": {"this_property": ["r²SCAN+SOC single point with band energies, 7 runs (14 atoms, 100 k-points): from 9 s (bands at 3 k-points) to 30 s (bands at 73 k-points) on 16 vCPUs (AMD EPYC), summing to 2.2 min.", "Gaussian-process model of a hybrid's correction to the bands, 3 runs: 1 s each on 4 vCPUs (Intel Xeon), summing to 3 s.", "HSE06+SOC single point with band energies, 2 runs (14 atoms, 3×3×3 k-mesh, light settings): 1.9 min (bands at 18 k-points) and 2.2 min (bands at 12 k-points) on 16 vCPUs (AMD EPYC).", "BoltzTraP2, band interpolation and Boltzmann transport (14 atoms, 3 bands, 232 irreducible k-points): 3 s on 4 vCPUs (Intel Xeon).", "BoltzTraP2, band interpolation and search for valleys (14 atoms, 3 bands, 232 irreducible k-points): 2 s on 4 vCPUs (Intel Xeon).", "Together these used 1.7 vCPU-hours."]}}